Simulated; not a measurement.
{"material": "amorphous SiO₂/largely crystalline HfO₂ with an oxide layer of 75% Th and 25% B", "family": "dipole layers between amorphous silica and largely crystalline hafnia", "design": {"dopant": "B", "codopant": "Th", "share": 75}, "added_cations_1e14_per_cm2": {"B": 1.81, "Th": 5.44}, "method": "Learned potentials made this structure. NEP89 quenched the two films, and PET-MAD relaxed them, and then, with every mass set to 25 u, melted the middle of the stack at 5000 K, held it at 3200 K for 4.5 ps, cooled it to 1400 K in 9 ps and then to 100 K, and relaxed it. r²SCAN at 500 eV (PAW, Γ point, dipole correction) then relaxed it for up to 12 steps, towards 0.12 eV/Å. Atoms tagged 0 stayed where the potentials put them, and those tagged 2 moved as one body. The undoped stacks' and crystalline oxides' values were calculated beforehand in the DFT code, with the same PAW files. A threshold shift is the vacuum step of a blank, which is the same stack with a layer of HfO₂, less this stack's.", "check_against_measurements": "This method missed its check: for six elements, differences between mean shifts were 0.32 V off, where 0.25 was allowed and predicting no change gives 0.44. That supports a large change's direction, and not its size. The other quantities are unchecked. No measured shift was compared for B. No measured shift was compared for Th.", "limits": "There is no silicon channel, gate metal or fixed charge, and the layer was put at the interface by hand. The potentials have no explicit long-range electrostatics. PET-MAD's energies favour large dipoles more than r²SCAN's do, so it probably exaggerates differences between layers. The slab's free faces can set its gap. The melt's height is fixed by an assumed volume for each oxide, which the added thickness mostly repeats.", "note": "This is one small glass. Its step scatters from glass to glass by 0.6 to 1.2 V, depending on the layer, so only the mean of many is a prediction. A state's shares are as the DFT code divides it among the atoms, and another division would give other shares.", "zero_of_the_shifts": "The blank only adds HfO₂ to HfO₂, which should shift nothing, yet its vacuum step lies 0.26 ± 0.05 V from that of the stack with no layer, for an unknown cause. So the zero of these shifts is unsure by about that much, and those from the blank were mostly more negative than the measured ones.", "threshold_shift_of_all_cells_V": {"mean": -0.376, "standard_error": 0.064, "cells": 128, "mean_from_the_stack_with_no_layer": -0.111}, "r2SCAN": {"vacuum_step_hafnia_less_silica_eV": -1.381, "slab_gap_eV": 3.486, "highest_filled_state_shares": {"Si": 0.0, "O": 0.95, "Hf": 0.05, "B": 0.0, "Th": 0.0}, "lowest_empty_state_shares": {"Si": 0.0, "O": 0.44, "Hf": 0.56, "B": 0.0, "Th": 0.0}, "threshold_shift_V": 0.22, "largest_force_left_eV_per_angstrom": 0.04, "dopants": {"B": {"effective_coordination_number": 2.95, "oxygen_bond_angstrom": 1.37, "share_of_its_oxygens_on_Si": 0.33, "share_of_its_oxygens_on_Hf": 0.33}, "Th": {"effective_coordination_number": 5.52, "oxygen_bond_angstrom": 2.331, "share_of_its_oxygens_on_Si": 0.44, "share_of_its_oxygens_on_Hf": 0.44}}, "Si_O_Si_bridges": 41, "oxygens_on_one_Si": 14, "O_O_bonds": 0}, "structure_from_the_learned_potentials": {"cell_angstrom": [10.5, 10.5, 30.0], "elements": "Si Si O O Si O Si O Si Si O O O O O O Si O O Si O O Si O O O O O Si O O O O Si O O Si Si O O Si O Si Si O O Si Si O O O O O O Si O O O O O O O Si O O Si O Si Si O O Si O O O O O O Hf O Hf O O O Hf O O O O O O O Hf O O Hf O O O Hf O Hf Hf Hf Hf O Hf O Hf Hf O Hf O O O O O Hf O O Hf Hf O O Hf Hf O O O O O O O O O Hf Hf O O O Hf O Hf Hf B Th Th O O O O Th Th O O O O O O O O B O O Th O Th", "tags": "01010000111000011101111001001111111001100001110001010110001110011110111022211112211121111122122211112122122121122121211221212111121112221121111211111111111111111111111", "positions_angstrom": [[4.026, 0.804, 6.216], [7.602, 6.891, 11.563], [7.85, 9.579, 5.37], [7.885, 6.373, 10.054], [6.425, 9.243, 6.128], [7.815, 1.216, 8.584], [9.622, 6.257, 6.045], [5.628, 2.714, 8.863], [4.612, 6.777, 12.482], [2.841, 2.575, 10.788], [9.443, 3.565, 11.987], [0.784, 2.546, 5.525], [5.471, 4.987, 5.576], [0.204, 5.222, 5.345], [9.85, 6.064, 7.664], [4.955, 5.732, 13.63], [7.163, 2.488, 9.354], [1.849, 9.881, 9.607], [6.724, 6.075, 7.637], [7.1, 5.381, 9.042], [10.411, 4.316, 9.742], [3.473, 3.956, 10.204], [0.317, 4.017, 11.281], [9.876, 7.841, 5.698], [8.093, 5.905, 5.536], [3.478, 6.444, 11.341], [2.8, 4.302, 5.464], [1.184, 4.244, 7.538], [2.285, 5.778, 16.544], [7.113, 2.222, 10.919], [1.584, 6.199, 9.326], [2.289, 1.898, 9.422], [3.89, 8.044, 13.32], [4.688, 4.018, 9.151], [5.673, 5.14, 9.779], [3.598, 0.368, 7.749], [8.024, 10.09, 8.493], [1.91, 6.432, 10.912], [1.168, 5.357, 15.456], [4.524, 2.376, 6.06], [1.084, 0.961, 5.828], [5.212, 10.276, 5.744], [9.383, 9.387, 5.94], [8.896, 9.622, 11.452], [8.698, 8.053, 11.867], [2.635, 9.817, 12.173], [1.238, 4.073, 5.926], [2.177, 0.593, 8.538], [4.113, 4.438, 7.717], [4.816, 10.14, 13.099], [6.049, 7.687, 5.729], [0.983, 5.425, 11.833], [2.629, 0.649, 5.348], [8.27, 9.595, 9.977], [8.468, 4.23, 13.086], [6.734, 9.429, 7.73], [9.28, 9.691, 7.545], [1.032, 0.646, 7.416], [7.843, 3.932, 8.9], [1.446, 2.901, 11.572], [1.254, 7.856, 11.266], [10.432, 10.447, 5.247], [4.257, 4.004, 6.159], [4.677, 2.42, 14.584], [6.035, 7.267, 11.792], [1.464, 9.441, 11.118], [10.494, 10.026, 11.559], [0.467, 5.274, 8.558], [1.424, 8.933, 16.411], [3.869, 5.686, 16.188], [7.09, 3.515, 13.45], [6.55, 6.152, 6.043], [5.544, 9.858, 23.941], [8.01, 8.439, 22.599], [2.994, 9.982, 24.055], [0.58, 2.293, 18.203], [4.384, 8.566, 18.045], [0.257, 1.152, 22.084], [2.395, 3.103, 18.567], [0.017, 10.009, 24.098], [9.846, 1.435, 23.745], [6.329, 4.961, 18.157], [0.241, 8.217, 21.942], [1.377, 10.326, 20.26], [9.613, 4.772, 23.612], [2.217, 7.471, 16.509], [5.223, 2.896, 17.069], [8.789, 4.4, 18.492], [6.172, 1.019, 18.365], [0.113, 5.164, 21.843], [3.106, 6.639, 23.982], [8.034, 4.587, 22.428], [5.048, 1.435, 19.982], [0.609, 3.098, 23.891], [8.479, 6.464, 24.072], [6.766, 10.043, 22.372], [7.282, 5.987, 20.467], [7.155, 8.184, 18.635], [5.497, 4.958, 22.027], [2.76, 9.702, 18.833], [5.574, 1.383, 22.136], [5.416, 8.296, 19.789], [4.249, 8.321, 23.493], [1.939, 3.094, 22.366], [7.762, 10.258, 18.621], [2.762, 8.348, 22.079], [1.65, 10.045, 22.448], [9.367, 10.042, 19.836], [4.301, 1.135, 23.745], [10.319, 1.512, 19.902], [2.47, 2.728, 16.5], [9.671, 8.114, 23.65], [0.419, 6.524, 23.954], [5.595, 8.21, 21.864], [2.839, 4.886, 22.138], [5.341, 10.254, 15.981], [5.826, 1.825, 24.753], [5.398, 4.818, 19.983], [9.579, 6.718, 19.426], [8.696, 3.044, 24.454], [6.975, 6.413, 22.555], [9.044, 4.84, 20.435], [8.085, 0.954, 23.024], [6.478, 6.727, 16.244], [4.368, 5.022, 23.647], [7.849, 6.348, 17.898], [7.703, 10.073, 16.553], [4.203, 9.964, 20.215], [8.543, 8.388, 14.527], [3.525, 3.099, 23.816], [9.27, 2.914, 20.789], [6.52, 2.998, 20.036], [3.448, 1.224, 18.506], [5.597, 6.851, 23.929], [2.779, 1.23, 22.224], [1.732, 6.549, 22.384], [7.15, 2.918, 18.065], [4.542, 6.565, 19.877], [6.057, 4.378, 24.433], [4.022, 3.312, 19.892], [3.986, 1.542, 16.268], [6.675, 10.173, 20.388], [0.12, 8.397, 19.673], [6.886, 2.892, 23.514], [3.772, 9.384, 12.825], [9.223, 10.493, 14.624], [9.915, 6.822, 14.467], [8.126, 5.8, 12.669], [8.171, 0.093, 12.495], [2.667, 9.987, 16.561], [7.773, 3.541, 16.237], [5.947, 1.53, 12.692], [4.723, 7.931, 15.949], [0.6, 8.931, 15.04], [9.425, 4.533, 14.346], [7.049, 0.897, 14.775], [8.684, 1.576, 18.417], [10.181, 1.774, 15.293], [9.26, 6.287, 16.5], [0.522, 9.172, 17.741], [1.458, 2.881, 20.42], [6.656, 0.089, 15.788], [1.932, 4.995, 17.925], [3.971, 1.846, 11.61], [10.164, 3.63, 16.423], [1.989, 7.918, 19.54], [5.748, 4.37, 15.343]]}, "structure_after_r2SCAN": {"cell_angstrom": [10.5, 10.5, 30.0], "elements": "Si Si O O Si O Si O Si Si O O O O O O Si O O Si O O Si O O O O O Si O O O O Si O O Si Si O O Si O Si Si O O Si Si O O O O O O Si O O O O O O O Si O O Si O Si Si O O Si O O O O O O Hf O Hf O O O Hf O O O O O O O Hf O O Hf O O O Hf O Hf Hf Hf Hf O Hf O Hf Hf O Hf O O O O O Hf O O Hf Hf O O Hf Hf O O O O O O O O O Hf Hf O O O Hf O Hf Hf B Th Th O O O O Th Th O O O O O O O O B O O Th O Th", "tags": "01010000111000011101111001001111111001100001110001010110001110011110111022211112211121111122122211112122122121122121211221212111121112221121111211111111111111111111111", "positions_angstrom": [[4.026, 0.804, 6.216], [7.558, 6.973, 11.516], [7.85, 9.579, 5.37], [7.878, 6.433, 10.024], [6.425, 9.243, 6.128], [7.815, 1.216, 8.584], [9.622, 6.257, 6.045], [5.628, 2.714, 8.863], [4.597, 6.848, 12.369], [2.816, 2.578, 10.771], [9.459, 3.669, 12.052], [0.784, 2.546, 5.525], [5.471, 4.987, 5.576], [0.204, 5.222, 5.345], [9.85, 6.064, 7.664], [4.957, 5.684, 13.38], [7.159, 2.49, 9.369], [1.848, 9.91, 9.636], [6.724, 6.075, 7.637], [7.101, 5.393, 9.047], [10.413, 4.333, 9.755], [3.481, 3.953, 10.215], [0.328, 4.06, 11.295], [9.876, 7.841, 5.698], [8.093, 5.905, 5.536], [3.471, 6.562, 11.217], [2.8, 4.302, 5.464], [1.184, 4.244, 7.538], [2.337, 6.136, 16.502], [7.07, 2.246, 10.937], [1.56, 6.243, 9.293], [2.272, 1.924, 9.391], [3.894, 8.07, 13.273], [4.692, 4.02, 9.153], [5.674, 5.145, 9.784], [3.598, 0.368, 7.749], [8.024, 10.09, 8.493], [1.893, 6.493, 10.868], [1.157, 5.72, 15.477], [4.524, 2.376, 6.06], [1.084, 0.961, 5.828], [5.212, 10.276, 5.744], [9.383, 9.387, 5.94], [8.864, 9.674, 11.463], [8.671, 8.106, 11.901], [2.597, 9.852, 12.219], [1.238, 4.073, 5.926], [2.177, 0.593, 8.538], [4.113, 4.438, 7.717], [4.593, 10.255, 13.516], [6.049, 7.687, 5.729], [1.033, 5.456, 11.808], [2.629, 0.649, 5.348], [8.275, 9.581, 9.974], [8.459, 4.37, 13.112], [6.734, 9.429, 7.73], [9.28, 9.691, 7.545], [1.032, 0.646, 7.416], [7.841, 3.94, 8.924], [1.427, 2.907, 11.566], [1.204, 7.896, 11.264], [10.432, 10.447, 5.247], [4.257, 4.004, 6.159], [4.694, 2.636, 14.557], [6.005, 7.428, 11.71], [1.443, 9.478, 11.143], [10.47, 10.067, 11.6], [0.467, 5.274, 8.558], [1.507, 9.291, 16.413], [3.888, 6.062, 16.02], [7.125, 3.58, 13.49], [6.55, 6.152, 6.043], [5.632, 10.282, 23.965], [8.098, 8.862, 22.623], [3.083, 10.405, 24.078], [0.608, 2.734, 18.231], [4.395, 8.914, 18.102], [0.343, 1.589, 22.111], [2.46, 3.456, 18.551], [0.106, 10.433, 24.122], [9.934, 1.858, 23.769], [6.293, 5.347, 18.198], [0.307, 8.628, 21.969], [1.45, 10.705, 20.325], [9.701, 5.196, 23.636], [2.274, 7.826, 16.541], [5.24, 3.224, 17.034], [8.764, 4.82, 18.517], [6.213, 1.408, 18.429], [0.2, 5.579, 21.873], [3.194, 7.063, 24.006], [8.122, 5.01, 22.452], [5.082, 1.82, 20.027], [0.698, 3.522, 23.915], [8.567, 6.888, 24.096], [6.854, 10.467, 22.396], [7.332, 6.41, 20.496], [7.201, 8.581, 18.611], [5.591, 5.347, 22.067], [2.81, 10.052, 18.884], [5.662, 1.806, 22.16], [5.494, 8.696, 19.818], [4.337, 8.745, 23.517], [2.027, 3.518, 22.39], [7.834, 10.682, 18.644], [2.85, 8.772, 22.103], [1.739, 10.468, 22.472], [9.451, 10.452, 19.82], [4.389, 1.558, 23.769], [10.376, 1.944, 19.939], [2.504, 3.018, 16.502], [9.759, 8.537, 23.674], [0.507, 6.948, 23.978], [5.673, 8.634, 21.9], [2.928, 5.31, 22.162], [5.49, 10.602, 16.164], [5.915, 2.249, 24.777], [5.418, 5.218, 20.031], [9.665, 7.112, 19.472], [8.785, 3.468, 24.478], [7.063, 6.837, 22.579], [9.099, 5.285, 20.439], [8.173, 1.378, 23.048], [6.458, 7.075, 16.219], [4.457, 5.446, 23.671], [7.804, 6.721, 17.843], [7.878, 10.506, 16.585], [4.261, 10.347, 20.263], [8.585, 8.714, 14.532], [3.613, 3.522, 23.84], [9.347, 3.349, 20.816], [6.544, 3.401, 20.083], [3.486, 1.564, 18.514], [5.686, 7.274, 23.953], [2.867, 1.654, 22.248], [1.821, 6.972, 22.408], [7.128, 3.318, 18.105], [4.603, 6.982, 19.983], [6.145, 4.801, 24.457], [4.063, 3.695, 19.898], [3.994, 1.821, 16.265], [6.759, 10.548, 20.415], [0.182, 8.783, 19.746], [6.974, 3.315, 23.538], [3.694, 9.447, 12.956], [9.298, 10.801, 14.54], [9.902, 7.103, 14.454], [7.996, 5.871, 12.622], [8.119, 0.178, 12.45], [2.792, 10.311, 16.445], [7.752, 3.938, 16.277], [5.868, 1.629, 12.738], [4.739, 8.373, 15.961], [0.626, 9.247, 15.078], [9.404, 4.823, 14.343], [7.087, 1.071, 14.704], [8.708, 2.023, 18.465], [10.089, 2.124, 15.319], [9.248, 6.622, 16.489], [0.728, 9.607, 17.801], [1.545, 3.261, 20.438], [6.779, 0.407, 15.841], [2.082, 5.355, 17.9], [3.928, 1.801, 11.587], [10.118, 3.955, 16.458], [2.036, 8.274, 19.647], [5.72, 4.637, 15.275]]}, "run_times": ["melt and quench of 2 cells with the learned potential PET-MAD, 64 runs (167 atoms): 2,367 to 5,486 s each on 4 vCPUs (AMD EPYC, Intel Xeon).", "r²SCAN relaxation, 128 runs (167 atoms): 151 to 1,305 s each on 16 vCPUs (AMD EPYC, Intel Xeon).", "HSE06 single point, 4 runs (167 atoms): 779 to 1,494 s each on 16 vCPUs (AMD EPYC, Intel Xeon)."]}